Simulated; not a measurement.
{"formula": "Sc2Si2O7", "space_group": "C2/m", "property": "point defect", "of": {"defect": "Pr on Sc's site"}, "method": {"name": "HSE06 supercell at one k-point, with the atoms held where r²SCAN left them after a search in PBEsol, and corrected for its size, with the 4f electrons of Pr held in the core, as many as Pr³⁺ has", "program": "VASP 6.6.1, with our DFT code for the band gap and the permittivities, and pydefect 0.10.1 for the correction", "known_error": "This sort of defect wasn't checked systematically, but donors' levels deeper than 0.1 eV were 0.3 eV from measured ones on average, and anion vacancies' 0.5 eV; any level at which the 4f shell of Pr gains or loses an electron is missing, and so is any charge that needs one; it binds localised holes less deeply than our study in r²SCAN, by up to 2 eV in the widest gaps."}, "notes": ["Charges from +2 to −2 were calculated, in a supercell of 88 atoms whose images lie 10.2 Å apart. There, at one mean-value k-point, away from Γ, VASP relaxed 15 defect structures with PBEsol, and then, with r²SCAN, the best at each charge that the defect held. A relaxation stops, often at its first step in the second functional, once it is predicted to gain under 4 meV more in the first or 8 meV in the second, and that gain is counted. One that runs out of steps may have up to 50 meV left. The size correction (after Kumagai and Oba) uses a static permittivity of 8.6 to 11.3 by axis.", "An electron that might trap itself beside it wasn't sought.", "The remaining notes are on the crystal's structure and ground state.", "The gap in r²SCAN is typically 20 to 30% too narrow, by our tests."], "caution": "Some of these results are doubtful; see the notes after them.", "structure": {"cell": {"a": 6.514, "b": 8.5, "c": 4.688, "beta": 102.81}, "sites": [["Sc", "4g", 0, 0.3097, 0], ["Si", "4i", 0.2239, 0, 0.408], ["O", "2c", 0, 0, 0.5], ["O", "4i", 0.3939, 0, 0.7204], ["O", "8j", 0.2359, 0.1575, 0.2131]], "relaxed_in": "r²SCAN", "starting_structure": "a measured one from the Crystallography Open Database"}, "values": {"stable_charges": null, "transition_levels": null}, "ground_state": {"method": "r²SCAN", "program": "our DFT code", "energy_above_hull_meV_per_atom": 0, "magnetic_order": "none"}, "notes_on_the_results": {"notes": ["VASP then ran HSE06 on two of the defect's structures and on the perfect cell, with the atoms held. Those are the states that were stable in r²SCAN or might become so, and the hybrid hasn't tested any other charge. The valence-band top is the perfect cell's highest level, moved by r²SCAN's step from its k-point to the true top, and the gap of 6.4 eV is HSE06's by our DFT code.", "Its levels in HSE06 aren't settled, since the study in r²SCAN, with self-interaction taken out, traps a hole on it, and the hybrid binds it less than that study does, and by under 0.6 eV if at all, on a structure from that study.", "Counting from the valence-band top, the study from r²SCAN's energies, in the same gap, has (+1/0) at 1.07 eV. That study's energy at a charge of +1 isn't plain r²SCAN's, whose self-interaction tends to spread a carrier. The trapped hole's energy is taken from its orbital, as calculated in the same structure without that carrier.", "These further numbers aren't settled. By HSE06's own states, at +1 and 0, (+1/0) lies 0.50 eV above the valence-band top."]}, "run_times": {"this_property": ["Our DFT code, r²SCAN single point (11 atoms, 80 k-points): 6 s on 4 vCPUs (AMD EPYC).", "Our DFT code, HSE06 single point with band energies (11 atoms, 48 k-points, bands at 2 k-points): 16 s on 16 vCPUs (AMD EPYC).", "Our DFT code, r²SCAN single point with band energies (11 atoms, 144 k-points, bands at 4 k-points): 8 s on 4 vCPUs (AMD EPYC).", "Our DFT code, r²SCAN DFPT Γ-point phonons, permittivity and Born charges with their ground state (11 atoms, 80 k-points, further k-points of its own for the field's response): 67 s on 16 vCPUs (Intel Xeon).", "pydefect, finite-size charge corrections, 22 runs: 2 to 4 s each on 4 vCPUs (AMD EPYC), summing to 61 s.", "Its runs, timed or not, include those on the perfect crystal, and the semilocal search for the defect's structures."]}}